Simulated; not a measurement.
{"formula": "LuCu5", "space_group": "F-43m", "property": "surface energy and work function", "of": {"face": "(1 0 0)", "terminations": ["2 Cu, with Lu at 0.86 Å beneath it as cut", "Cu, with 2 Cu at 0.87 Å beneath it as cut"]}, "method": {"name": "r²SCAN on a slab", "program": "our DFT code", "known_error": "In our r²SCAN tests, work functions were 0.2 eV too low on average and up to 0.7 (37 faces of 16 crystals), and five elements' mean surface energies within 21% of measurement; compounds' are untested."}, "notes": ["The surface stress is rough: in our test on one face of a metal, it went from 0.8 to 1.9 N/m with the mesh and the thickness.", "The cut breaks 41.9 Cu–Cu (2.46 to 2.86 Å) and 25.2 Lu–Cu (2.86 to 2.99 Å) bonds per nm², for the two new faces together.", "The slab's two sides differ, so its energy and stress are their means, and any pair of numbers is in the order of the terminations.", "The slab is bare and stoichiometric. A learned potential (PET-OMat) chose its cut and starting positions, from which r²SCAN relaxed it, with its middle held. A reconstruction may have been missed, and no other thickness was tried."], "values": {"mean_surface_energy_J_per_m2": 1.62, "work_function_eV": [4.34, 4.44], "mean_tensile_surface_stress_averaged_over_directions_N_per_m": 0.7, "outer_atoms_move_out_from_slab_middle_A": [{"Cu": -0.07}, {"Cu": -0.41}]}, "structure": {"cell": {"a": 6.906}, "sites": [["Lu", "4a", 0, 0, 0], ["Cu", "4c", 0.25, 0.25, 0.25], ["Cu", "16e", 0.624, 0.624, 0.624]], "relaxed_in": "r²SCAN", "starting_structure": "a calculated one from the Materials Project", "slab": {"atoms": 30, "thickness_A": 17.3, "surface_cell": {"a": 4.88, "b": 4.88, "gamma": 90.0}}}, "ground_state": {"method": "r²SCAN", "program": "our DFT code", "energy_above_hull_meV_per_atom": 0, "magnetic_order": "none"}, "notes_on_the_results": {"notes": ["Another cut of this face gives 1.65 J/m², as the mean of its two sides.", "Another cut of this face gives 1.6 J/m².", "The remaining notes are on the crystal's structure and ground state.", "An estimate puts this formula's other structure higher. It rests on a stored DFT result in VASP's r²SCAN, shifted by a fit to the scale of our DFT code's r²SCAN. Only the shift depends on a structure that a learned potential relaxed."]}, "run_times": {"this_property": ["The learned potential PET-OMat, first guess at the structure, which DFT may not use (6 atoms): 11 s on 4 vCPUs (AMD EPYC).", "The learned potential PET-OMat, screening and relaxations of candidate slabs, 3 runs (at most 112 atoms): from 43 s (1 face) to 2.8 min (7 faces) on 16 vCPUs (AMD EPYC), summing to 4.3 min.", "Our DFT code, r²SCAN relaxation in a fixed cell, 7 runs (cell with vacuum): from 15 s (24 atoms, 64 k-points, 4 steps) to 5.2 min (60 atoms, 32 k-points, 4 steps) on 16 vCPUs, summing to 13 min.", "Our DFT code, r²SCAN single point, 9 runs: from 16 s (24 atoms, 144 k-points, cell with vacuum) to 5.1 min (60 atoms, 72 k-points, cell with vacuum) on 16 vCPUs, summing to 13 min.", "Our DFT code, r²SCAN single point, 3 runs (6 atoms): from 2.4 min (2,448 k-points) to 4.5 min (2,592 k-points) on 4 vCPUs (Intel Xeon), summing to 9.6 min.", "Together these used 8.6 vCPU-hours.", "These runs were for 7 cuts of its faces together."]}}